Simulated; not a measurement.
{"formula": "LiZnN", "space_group": "F-43m", "property": "Bader charges", "method": {"name": "r²SCAN, with Bader's analysis of the density", "program": "our DFT code", "known_error": "In our tests on over 100 crystals, our DFT code's and VASP's mean charges of an element differed by 0.01 e in the median, and by about 0.3 e at most, in perchlorates, where our DFT code's match a calculation with all the electrons."}, "notes": ["A Bader charge is not an oxidation state: in a salt it's usually smaller, and in an alloy it also counts how the atoms share the space.", "Our own script averages the atoms' charges, and gives any maximum of the density on a bond between two like atoms of a non-metal or metalloid to those atoms."], "caution": "The crystal's structure or ground state is in some doubt; see the notes after the results.", "structure": {"cell": {"a": 4.863}, "sites": [["Li", "4a", 0, 0, 0], ["Zn", "4b", 0.5, 0.5, 0.5], ["N", "4c", 0.25, 0.25, 0.25]], "relaxed_in": "r²SCAN", "starting_structure": "a measured one from the Crystallography Open Database"}, "values": {"mean_charges_e": {"Li": 0.86, "Zn": 0.9, "N": -1.76}, "mean_basin_volumes_Å3": {"Li": 2.7, "Zn": 11.6, "N": 14.5}}, "ground_state": {"method": "r²SCAN", "program": "our DFT code", "energy_above_hull_meV_per_atom": 0, "magnetic_order": "none"}, "notes_on_the_results": {"notes": ["The remaining notes are on the crystal's structure and ground state.", "Learned potentials relaxed some other structures of this formula and put them higher, and DFT didn't calculate them, so one may still be lower.", "At its size, the gap in r²SCAN is typically 20 to 40% too narrow, by our tests, and can be under half the real one."]}, "run_times": {"this_property": ["Our DFT code, r²SCAN single point with Bader charges (3 atoms, 11×11×11 k-mesh): 3 s on 4 vCPUs (AMD EPYC)."]}}